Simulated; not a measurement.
{"formula": "Ca3Ag2Zn", "space_group": "Cmmm", "property": "Bader charges", "method": {"name": "r²SCAN, with Bader's analysis of the density", "program": "our DFT code", "known_error": "In our tests on over 100 crystals, our DFT code's and VASP's mean charges of an element differed by 0.01 e in the median, and by about 0.3 e at most, in perchlorates, where our DFT code's match a calculation with all the electrons."}, "notes": ["A Bader charge is not an oxidation state: in a salt it's usually smaller, and in an alloy it also counts how the atoms share the space.", "Our own script averages the atoms' charges, and gives any maximum of the density on a bond between two like atoms of a non-metal or metalloid to those atoms.", "Electrons between the atoms, as in an electride, count as an atom's unless the density has a maximum there."], "values": {"mean_charges_e": {"Ca": 1.32, "Ag": -1.35, "Zn": -1.26}, "mean_basin_volumes_Å3": {"Ca": 15.2, "Ag": 35.0, "Zn": 33.1}}, "structure": {"cell": {"a": 5.198, "b": 15.623, "c": 3.665}, "sites": [["Ca", "2a", 0, 0, 0], ["Ca", "4i", 0, 0.3343, 0], ["Ag", "4j", 0, 0.1662, 0.5], ["Zn", "2c", 0.5, 0, 0.5]], "relaxed_in": "r²SCAN", "starting_structure": "a calculated one from the Alexandria database"}, "ground_state": {"method": "r²SCAN", "program": "our DFT code", "energy_above_hull_meV_per_atom": 40, "magnetic_order": "none"}, "run_times": {"this_property": ["Our DFT code, r²SCAN single point with Bader charges (6 atoms, 560 k-points): 19 s on 4 vCPUs (AMD EPYC)."]}}